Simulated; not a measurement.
{"formula": "Sr2Cu3O5", "space_group": "Cmmm", "property": "surface energy and band edges", "of": {"face": "(0 1 0)", "terminations": ["SrO, with CuO at 1.94 Å and CuO at 3.83 Å beneath it as cut", "CuO, with SrO at 1.95 Å, CuO at 3.89 Å and CuO at 5.78 Å beneath it as cut"]}, "method": {"name": "r²SCAN on a slab, with HSE06 for the band edges that are marked so", "program": "dft"}, "notes": ["The cut breaks 14.7 Sr–O (2.62 Å) and 7.4 Cu–O (1.94 Å) bonds per nm², for the two new faces together.", "The slab's two sides differ, so its energy and stress are their means, and any pair of numbers is in the order of the terminations.", "The slab is bare and stoichiometric. A learned potential (PET-OMat) chose its cut and starting positions, from which r²SCAN relaxed it, with its middle held.", "The remaining notes are on the crystal's structure and ground state.", "r²SCAN can choose the wrong magnetic order, or give one to a crystal that really has none."], "caution": "Some of these results are doubtful; see the notes after them.", "values": {"mean_surface_energy_J_per_m2": null, "ionisation_energy_eV": null, "electron_affinity_eV": null}, "structure": {"cell": {"a": 3.916, "b": 19.347, "c": 3.473}, "sites": [["Sr", "4i", 0, 0.1017, 0], ["Cu", "2c", 0.5, 0, 0.5], ["Cu", "4j", 0, 0.3009, 0.5], ["O", "2d", 0, 0, 0.5], ["O", "4j", 0, 0.203, 0.5], ["O", "4j", 0, 0.3998, 0.5]], "relaxed_in": "r²SCAN", "starting_structure": "a calculated one from the Materials Project", "slab": {"atoms": 60, "thickness_A": 29.0, "surface_cell": {"a": 5.23, "b": 5.23, "gamma": 96.9}}}, "ground_state": {"method": "r²SCAN", "program": "dft", "energy_above_hull_meV_per_atom": 7, "magnetic_order": "antiferromagnetic"}, "notes_on_the_results": {"notes": ["The slab, or the cell that it's set against, may not have kept the crystal's state of spins and orbitals, since the slab has under a quarter of that cell's gap. So its figures are unreliable, and none is given as a value.", "The remaining notes are on the crystal's structure and ground state.", "Learned potentials relaxed some other structures of this formula and put them higher, and DFT didn't calculate them, so one may still be lower.", "Without a U, the gap in r²SCAN of a compound with moments on an open d shell can be several times too narrow."], "on_the_method": {"known_error": "None applies, since it gives no value."}}, "run_times": {"this_property": ["The learned potential PET-OMat, first guess at the structure, which DFT may not use (20 atoms): 11 s on 4 vCPUs (Intel Xeon).", "The learned potential PET-OMat, screening and relaxations of candidate slabs, 7 runs: from 5 s (at most 96 atoms) to 3.4 min (at most 96 atoms, 10 faces) on 16 vCPUs, summing to 8.4 min.", "r²SCAN relaxation in a fixed cell, with its SCF unconverged, 2 runs (160 atoms, 5 k-points, spin-polarised, cell with vacuum): 31 to 40 min each on 32 vCPUs (AMD EPYC).", "r²SCAN relaxation in a fixed cell, out of memory (160 atoms, 5 k-points, spin-polarised, cell with vacuum): 6 s on 32 vCPUs (AMD EPYC).", "r²SCAN relaxation in a fixed cell, 3 runs (spin-polarised, cell with vacuum): from 8.5 min (60 atoms, 25 k-points, 2 steps) to 71 min (120 atoms, 8 k-points, 7 steps) on 16 vCPUs, summing to 90 min.", "r²SCAN relaxation in a fixed cell (180 atoms, 8 k-points, spin-polarised, cell with vacuum, 7 steps): 73 min on 32 vCPUs (AMD EPYC).", "r²SCAN single point, 9 runs (spin-polarised): from 16 s (20 atoms, 144 k-points) to 70 min (120 atoms, 10 k-points, cell with vacuum) on 16 vCPUs, summing to 1.8 h.", "r²SCAN single point (180 atoms, 10 k-points, spin-polarised, cell with vacuum): 15 min on 32 vCPUs (AMD EPYC).", "r²SCAN single point with band energies (180 atoms, 10 k-points, bands at 9 k-points, spin-polarised, cell with vacuum): 47 min on 32 vCPUs (AMD EPYC).", "r²SCAN single point with band energies, 2 runs (spin-polarised): 52 s (20 atoms, 75 k-points, bands at 1 k-point) and 7.8 min (60 atoms, 36 k-points, bands at 24 k-points, cell with vacuum) on 16 vCPUs (AMD EPYC).", "r²SCAN single point with band energies (20 atoms, 30 k-points, bands at 1 k-point, spin-polarised): 20 s on 4 vCPUs (AMD EPYC).", "HSE06 single point with band energies (20 atoms, 30 k-points, bands at 6 k-points, spin-polarised): 6.2 min on 16 vCPUs (Intel Xeon).", "HSE06 single point (40 atoms, 16 k-points, spin-polarised, cell with vacuum): 83 min on 16 vCPUs (AMD EPYC).", "Together these used 192 vCPU-hours.", "These runs were for 3 cuts of its faces together."]}}